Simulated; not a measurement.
{"property": "adsorption energy", "adsorbate": "MoO2Cl2", "adsorbate_name": "dichlorodioxomolybdenum", "adsorbate_formula": "Cl2MoO2", "surface": "bare amorphous InGaZnO₄", "series": ["Adsorption of compounds of Mo on bare amorphous InGaZnO₄, changing the ligands"], "definition": "The energy of the slab with one adsorbate, less those of the relaxed clean slab and the free adsorbate, so that a negative one means binding. It has no zero-point, thermal or spin–orbit term.", "method": "Plane-wave PAW DFT, with a dipole correction and Gaussian smearing of 0.01 eV, extrapolated to none. r²SCAN+rVV10 relaxed the slabs at a cutoff of 570 eV with the Γ point. rev-vdW-DF2, RPBE-D3, HSE06-D3 and ωB97M-V are self-consistent single points on those structures, at 510 eV (570 for ωB97M-V). D3 is the dftd3 library's, with zero damping for RPBE and Becke–Johnson damping for HSE06. The free adsorbate is in a box, at Γ. The DFT code's cutoffs are the middle of a smooth edge, and its single points have its search for lower electronic states. The slab's runs have no spin, and that with the adsorbate was tested for a magnetic state.", "slab": "The slab was cut from a glass that the learned potential PET-MAD-S 1.6 quenched from the melt, and that r²SCAN+rVV10 relaxed to zero stress. Its lower part is held, and carries three split water molecules. That potential placed the water, and annealed the slab, and r²SCAN+rVV10 then chose among several forms. Its cell has 51 O, 12 Zn, 12 In, 12 Ga and 6 H, and one adsorbate on one side, which is 0.86 per nm².", "search": "The learned potential PET-MAD with D3 and another learned potential proposed poses from 208 starts and 48 further moves. DFT took a few steps in 13 trials, and went on to relax 4. The search was for the whole molecule, and didn't look for its reactions, whose products may lie much lower. Starts were put in contact, so a barrier may lie between the gas and a structure here.", "known_errors": "Against 25 measured energies of small molecules on bare MgO, TiO₂ and ZnO, r²SCAN+rVV10 passed our check. It missed them by 0.12 eV on average (20% of their mean), always binding too strongly, and changes between like cases by 0.08 eV (23%). The other methods' errors in the energies were 9% in rev-vdW-DF2, 17% in RPBE-D3, 24% in HSE06-D3 and 19% in ωB97M-V. None of those adsorbates had Cl or Mo, so this case counts as unchecked. In 76 adsorptions of molecules on silicon and, less often, its oxide and nitride, mostly weak ones, the mean differences from our values corrected to CCSD(T) were 8% (0.05 eV) for r²SCAN+rVV10, 10% for rev-vdW-DF2, 12% for ωB97M-V, 15% for RPBE-D3 and 17% for HSE06-D3. In 70 random cases, two searches that were at least as thorough as this one differed by over 0.05 eV in five (by up to 1.2 eV, or about 50%), and in a sixth only one of them found a minimum with the molecule whole. So a lower structure is missed in a few per cent or more. In 25 cases, 1.3 to 2 times the area moved the energy by 0.02 eV on average (1%), and 0.19 at most. In 27 cases on nine crystalline faces, a slab half as thick again moved it by 0.01 eV on average (1%) and 0.08 at most, but on rutile TiO₂(110) the thickness moved it by up to 0.3 eV (12%). ", "notes": ["This is one patch of 1.2 nm² of one glass, whose sites differ from each other and from other patches'."], "doubts": ["Some of these results are doubtful; see the notes after them."], "adsorption_energy_eV": {"r²SCAN+rVV10": -3.07, "rev-vdW-DF2": -2.45, "RPBE-D3": -2.13, "HSE06-D3": -2.96, "ωB97M-V": -3.11}, "agreement": "The 5 functionals agree on the sign. They span 0.98 eV, or 32% of r²SCAN+rVV10's value.", "lower_product_from_another_start": {"about": "So in r²SCAN+rVV10 the whole adsorbate is at best metastable. The barrier to this wasn't calculated and may be high, and other products may lie lower.", "binding": "It is split into ClMoO2 (bonded to the surface's Ga and O) and Cl (bonded to the surface's Zn). Within the adsorbate 1 Mo–Cl bond opened. Within the slab 1 Ga–O bond opened.", "energy_from_the_same_zero_eV": {"r²SCAN+rVV10": -3.34, "rev-vdW-DF2": -2.8, "RPBE-D3": -2.76, "HSE06-D3": -3.51, "ωB97M-V": -3.34}}, "in_r²SCAN+rVV10": {"geometry": {"about": "A bond here is a distance within 0.4 Å of the sum of two covalent radii, or 0.3 Å with H.", "binding": "Its Mo is bonded to 2 O of the surface; 1 of its Cl is bonded to 1 In of the surface; 1 of its Cl is bonded to 1 Zn of the surface; 1 of its O is bonded to 1 Ga of the surface.", "bonds_to_the_surface": {"adsorbate Mo (which had bonds to 2 Cl and 2 O) to surface O (which had bonds to 1 Ga and 1 In)": {"ang": [1.93], "bond_index_ICOBI": [0.73]}, "adsorbate Cl (which had bonds to 1 Mo) to surface In (which had bonds to 4 O)": {"ang": [2.54], "bond_index_ICOBI": [0.49]}, "adsorbate Cl (which had bonds to 1 Mo) to surface Zn (which had bonds to 3 O)": {"ang": [2.34], "bond_index_ICOBI": [0.21]}, "adsorbate Mo (which had bonds to 2 Cl and 2 O) to surface O (which had bonds to 1 Ga, 1 In and 1 Zn)": {"ang": [2.41], "bond_index_ICOBI": [0.18]}, "adsorbate O (which had bonds to 1 Mo) to surface Ga (which had bonds to 4 O)": {"ang": [2.21], "bond_index_ICOBI": [0.26]}}, "height_of_its_lowest_O_over_the_outermost_O_ang": 0.27, "its_most_changed_bonds_free_and_adsorbed_ang": {"Mo–Cl": [[2.249, 2.658], [2.249, 2.44]], "Mo–O": [[1.675, 1.726], [1.675, 1.668]]}, "largest_move_in_the_slab_but_for_H_ang": {"O": 0.37}, "shortest_distance_to_its_periodic_images_ang": 7.43}, "parts_of_the_energy_eV": {"straining_the_slab": 1.26, "straining_the_adsorbate": 2.86, "joining_the_two_in_those_shapes": -7.19}, "rVV10's_term_within_the_whole_eV": -0.53, "bader_charges_e": {"net_on_the_adsorbate's_atoms": -0.12, "at_its_closest_bonds_before_and_after": {"surface O (which had bonds to 1 Ga and 1 In)": [-1.18, -1.2], "surface In (which had bonds to 4 O)": [1.84, 1.88], "adsorbate Cl (which had bonds to 1 Mo)": [-0.48, -0.63], "surface Zn (which had bonds to 3 O)": [1.28, 1.27]}}, "dipole_of_the_free_adsorbate_debye": 1.22, "shift_of_the_vacuum_level_on_adsorption_eV": 0.05, "vibrations": {"about": "Harmonic and unscaled. The slab is fixed but for atoms bonded to the adsorbate (unless 6.5 or more times as heavy as their partner), so some modes are partly the slab's. The zero-point change is with all of it fixed. The adsorbed list has only modes with over 12% of their kinetic energy on the adsorbate, so it may lack the Mo–O stretching against the surface, in which mostly the slab's lighter atom moves. Modes against the surface are rough, and those under 100 cm⁻¹ aren't listed.", "free_per_cm": [1036, 1007, 458, 440, 344, 240, 207, 177, 117], "adsorbed_per_cm": [1032, 899, 471, 377, 370, 294, 277, 263, 258, 243, 237, 228, 205, 201, 186, 181, 176, 149, 141, 129, 118, 105], "change_of_zero_point_energy_on_adsorption_eV": 0.04}, "other_relaxed_structures": [{"binding": "Its Mo is bonded to 2 O of the surface; 1 of its Cl is bonded to 1 In of the surface; 1 of its O is bonded to 1 Zn of the surface.", "closest_bonds": ["adsorbate Mo (which had bonds to 2 Cl and 2 O) to surface O (which had bonds to 1 Ga and 1 In), 1.99 Å", "adsorbate Cl (which had bonds to 1 Mo) to surface In (which had bonds to 4 O), 2.54 Å"], "energy_from_the_same_zero_eV": -2.8}], "structure": {"about": "In Å, from the slab's nearest atom, with z along the outward normal.", "cell_ang": [[10.829, 0.0, 0.0], [0.318, 10.751, 0.0], [0.0, 0.0, 32.0]], "adsorbate": ["Mo -1.25 -1.28 0.72", "O -2.74 -0.53 0.27", "O -1.15 -1.06 2.37", "Cl 0.99 -2.70 0.65", "Cl -2.10 -3.57 0.87"], "nearest_atoms_of_the_slab": ["O 0.00 0.00 0.00", "Ga -2.79 -0.40 -1.94", "Zn -1.98 -3.67 -1.47", "O -1.49 -1.77 -1.63", "In 1.75 -0.89 -0.96", "O -2.14 1.33 -1.57", "O -4.53 -0.86 -2.17", "O 1.26 -2.25 -2.43", "Zn 1.34 -4.10 -2.13", "O -3.83 -3.82 -2.00", "Ga -0.30 1.36 -1.27", "O -3.88 -6.56 -0.18", "O -0.65 -4.90 -2.24", "O 2.04 -5.72 -1.42", "O 3.61 -0.28 -0.71", "Ga -4.29 -5.55 -1.64"]}}, "orbital_levels_from_the_vacuum_eV": {"about": "A thin slab's edges differ from a thick crystal's, and may be those of either face. An empty level within 1.2 eV of the vacuum is left out.", "r²SCAN+rVV10": {"clean_slab_over_the_whole_zone": {"highest_filled": -7.22, "lowest_empty": -5.28}, "free_adsorbate": {"highest_filled": -8.68, "lowest_empty": -4.51}, "with_the_adsorbate_on_the_mesh": {"highest_filled": -7.38, "lowest_empty": -5.36, "shares_of_those_on_the_adsorbate": [0.01, 0.02]}}, "HSE06": {"clean_slab_over_the_whole_zone": {"highest_filled": -8.01, "lowest_empty": -4.99}, "free_adsorbate": {"highest_filled": -9.54, "lowest_empty": -4.26}, "with_the_adsorbate_on_the_mesh": {"highest_filled": -8.24, "lowest_empty": -5.05, "shares_of_those_on_the_adsorbate": [0.01, 0.02]}}}, "notes_on_the_results": {"doubts": ["It counts as whole, but has 1 Mo–Cl bond stretched by over 18%, and so has gone part of the way to a reaction."]}, "runs_below": "They are those on the slab with its adsorbate, and any that ran out of memory. The references' had like inputs, and are left out with their warnings. The first steps were stopped after six on purpose, which the DFT code can call a failure.", "run_times": ["relaxations with a learned potential, and not DFT (98 atoms): 43 s on one shared H100.", "search for poses with the learned potential PET-MAD-S 1.6.0 and D3 (98 atoms): 1,284 s on 16 vCPUs (AMD EPYC).", "r²SCAN+rVV10 first steps from several poses in the DFT code, 4 runs (98 atoms): 146 to 287 s each on 8 vCPUs (AMD EPYC).", "r²SCAN+rVV10 relaxation, 2 runs (98 atoms): 58 to 113 s each on 8 vCPUs (AMD EPYC).", "r²SCAN+rVV10 forces at displaced structures, for vibrations, in the DFT code (98 atoms): 2,031 s on 8 vCPUs (AMD EPYC).", "r²SCAN+rVV10 single point, 3 runs (98 atoms): 192 to 409 s each on 8 vCPUs (AMD EPYC).", "rev-vdW-DF2 and RPBE single points, 2 runs (98 atoms): 31 to 36 s each on 8 vCPUs (AMD EPYC).", "HSE06 single point, 2 runs (98 atoms): 13 to 14 s each on one H200.", "ωB97M-V single point, 2 runs (98 atoms): 20 to 22 s each on one H200."]}